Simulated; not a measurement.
{"subject": "GaAs with B on 1.56% of the Ga sites (3.4×10²⁰ cm⁻³)", "series": ["Dopants on 1.56% of the Ga sites of GaAs (3.4×10²⁰ cm⁻³)", "B on Ga in GaAs"], "host": {"name": "GaAs", "space_group": "F-43m", "conventional_vectors_ang": {"a": [5.668, 0.0, 0.0], "b": [0.0, 5.668, 0.0], "c": [0.0, 0.0, 5.668]}, "about": "Its lattice was relaxed beforehand in our DFT code, with r²SCAN.", "conduction_edge_at": "Γ", "valence_edge_at": "Γ"}, "cell": {"about": "One neutral dopant in a periodic cell with the undoped lattice, so the dopants form an ordered array, all of them substitutional, with no pairs, clusters or compensating defects. It doesn't show whether so much can be dissolved, or how much of it would be active in a real sample. In particular, one neutral dopant can't form a negative DX centre by taking another's electron.", "formula": "Ga63As64B", "nearest_dopants_apart_ang": 16.0, "vectors_ang": [[0.0, 11.336, 11.336], [11.336, 0.0, 11.336], [11.336, 11.336, 0.0]]}, "structure": {"method": "r²SCAN in VASP 6.6.1 (our patched build), on a k-mesh of 3×3×3, through Γ, with our own optimiser. PBEsol first relaxed 6 starts with no symmetry in a cell of 64 atoms: the dopant on its site, with its neighbours moved out or in, with a bond broken in either of two ways, and shaken. r²SCAN then relaxed the lowest few there, each with the symmetry that it nearly had, and the best once more with no symmetry and a bond stretched. The lowest, and up to three others that might be lower at this concentration, were then relaxed in this cell. A form with less symmetry is taken only if it's lower by about 0.03 eV. In r²SCAN, a dopant whose valence differs from the replaced atom's began with a moment, and unless one is given lost it, or was lower without it. A hybrid's own relaxation, which wasn't run, might trap a carrier that this leaves free.", "site": "Ga site, beside 4 As", "point_group": "-43m", "keeps_the_site's_symmetry": true, "dopant's_move_ang": 0.0, "bonds_ang": ["As 2.180", "As 2.180", "As 2.180", "As 2.180"], "the_replaced_atom's_bonds_ang": ["As 2.454", "As 2.454", "As 2.454", "As 2.454"], "atoms_near_the_dopant_ang": ["B 0.000 0.000 0.000", "As 1.258 -1.258 -1.258", "As -1.258 -1.258 1.258", "As 1.258 1.258 1.258", "As -1.258 1.258 -1.259", "Ga 2.781 2.781 -0.009", "Ga -2.781 -2.781 -0.009", "Ga 2.781 -0.009 2.781", "Ga 0.009 -2.781 2.781", "Ga -2.781 -0.009 -2.781", "Ga 0.009 2.781 -2.781", "Ga -0.009 2.781 2.781", "Ga -2.781 0.009 2.781", "Ga -2.781 2.781 0.009", "Ga -0.009 -2.781 -2.781", "Ga 2.781 0.009 -2.781", "Ga 2.781 -2.781 0.009"]}, "lattice_strain": {"method": "r²SCAN in VASP 6.6.1 (our patched build): the doped cell's stress, less the undoped cell's and corrected for the plane waves' cutoff and the forces left on its atoms, over the host's stiffness. This is the strain that would free the cell, to first order, averaged over the dopant's orientations. It includes the free carriers' own effect. The bands below are at the undoped lattice, and the gap's further change is the undoped host's under this strain, in r²SCAN.", "known_error": "Against measured lattices, for 17 dopants in Si, Ge, diamond, GaAs, GaSb and two oxides, the median error in the strain over the dopants' density was 0.25 Å³, or 9%, with every sign right, which passed our check. In those oxides, Nb's in SrTiO₃ was 1% too large, and Sn's in In₂O₃ 37% too small. It has no layered host.", "mean_linear_strain_percent": -0.242, "linear_strain_over_the_dopants'_density_ang3": -7.04, "gap's_further_change_eV": 0.058}, "bands": {"method": "Each method is a self-consistent run in VASP 6.6.1 (our patched build) on the structure above, with a Gaussian smearing of 0.08 eV and no spin–orbit coupling. Our own script unfolds its orbitals by projecting them on the host's Bloch states. A doped cell's band edge is where most of the weight of the host's edge state has gone, so the dopant's own states may lie in the gap beyond it. Where the dopant splits degenerate states, an edge or valley is the mean of those that fold onto one k-point of the cell. Changes are from the same cell with no dopant, and an edge's own shift is against the mean potential at the cores of the host's atoms beyond the dopant's neighbours. A share on an atom is that of the weight within all the atoms' spheres. Carriers count as free where over half of their orbital (or 35%, if that gives a whole number of them) lies on the host's few states nearest the edge, or nearly all on its nearest dozen, and the edge itself holds some. Two filled orbitals that share one such state evenly count as one. The plane waves reach 430 eV, with the PAW files As_GW, B_GW and Ga_d_GW. The array folds host states near the conduction edge onto each other, and the dopant's self-consistent potential mixes them. The scattering potential is the root-mean-square matrix element between those that first become nearly level, about 0.43 eV from the edge and 0.96 Å⁻¹ apart, times the cell's volume. Where a second band is nearly level at the same wavevector, the mean includes the element with it too, which may be zero by symmetry. In the Born approximation the rate of scattering between them goes as its square. It isn't a mobility, and says nothing of scattering between other states. It's left out where the dopant mixes them strongly with further levels.", "known_error": "For 11 isovalent dopants in tetrahedral hosts and In₂O₃, HSE06's change of gap, with the lattice free, always had the measured sign, and a median error of 0.02 eV, or 18% (15 to 34% in the meta-GGAs). It missed our check on the differences between one host's dopants. In our tests on F in ZnO and Al in Si, a cutoff of 620 eV with finer grids moved the meta-GGAs' change of gap, Fermi level and mass by at most 1%. For Al in 54 atoms of Si, a finer k-mesh moved HSE06's by 3%, 1% and under 1%. The array's shape matters. For 147 dopants in two shapes of cell, scaled to one concentration, r²SCAN's change of gap differed by a median of 0.012 eV (28% of it), and for one in ten by over 0.04 eV, or more than its own size. ", "r²SCAN, a meta-GGA": {"k_mesh": "3×3×3, through Γ", "spin": "It was run without spin.", "outcome": "It gives no free carriers.", "gap_change_eV": -0.055, "conduction_edge": {"shift_eV": -0.056, "weight_kept_percent": 94, "on_the_dopant_percent": 1.9}, "valence_edge": {"shift_eV": -0.001, "weight_kept_percent": 99, "on_the_dopant_percent": 0.2}, "gap_between_the_cell's_filled_and_empty_bands_at_the_k_points_run_eV": 0.871, "next_valleys": [{"band": "conduction", "at": "L", "from_the_edge_when_undoped_eV": 0.41, "change_eV": 0.017}], "conduction_band_at_the_level_that_one_electron_for_each_dopant_would_reach": {"slope_over_the_undoped_band's": 0.98, "at_each_pair_of_k_points": [0.98, 0.98, 0.98, 0.98], "with_only_the_seven_nearest_put_down_to_the_array": 0.97, "with_the_array's_own_slowing": 0.94, "weight_kept_percent": 97, "on_the_dopant_percent": 3.2, "mostly_in_its_shell": "s", "on_the_replaced_atom_when_undoped_percent": 0.9}, "scattering_potential_for_electrons_eV_ang3": 100.0}, "TASK, a meta-GGA made for band gaps": {"k_mesh": "3×3×3, through Γ", "spin": "It was run without spin.", "outcome": "It gives no free carriers.", "gap_change_eV": -0.082, "conduction_edge": {"shift_eV": -0.08, "weight_kept_percent": 89, "on_the_dopant_percent": 2.6, "split_between": [{"shift_eV": -0.08, "weight_percent": 89}, {"shift_eV": 0.263, "weight_percent": 9}]}, "valence_edge": {"shift_eV": 0.002, "weight_kept_percent": 99, "on_the_dopant_percent": 0.2}, "gap_between_the_cell's_filled_and_empty_bands_at_the_k_points_run_eV": 1.459, "next_valleys": [{"band": "conduction", "at": "L", "from_the_edge_when_undoped_eV": 0.338, "change_eV": 0.033}], "conduction_band_at_the_level_that_one_electron_for_each_dopant_would_reach": {"slope_over_the_undoped_band's": 1.0, "at_each_pair_of_k_points": [0.99, 1.01, 1.01, 1.0], "with_only_the_seven_nearest_put_down_to_the_array": 1.0, "with_the_array's_own_slowing": 1.0, "weight_kept_percent": 97, "on_the_dopant_percent": 3.5, "mostly_in_its_shell": "s", "on_the_replaced_atom_when_undoped_percent": 1.0}, "scattering_potential_for_electrons_eV_ang3": 130.0}, "LAK, a meta-GGA made for gaps and bonding": {"k_mesh": "3×3×3, through Γ", "spin": "It was run without spin.", "outcome": "It gives no free carriers.", "gap_change_eV": -0.078, "conduction_edge": {"shift_eV": -0.078, "weight_kept_percent": 86, "on_the_dopant_percent": 2.7, "split_between": [{"shift_eV": -0.078, "weight_percent": 86}, {"shift_eV": 0.204, "weight_percent": 11}]}, "valence_edge": {"shift_eV": 0.0, "weight_kept_percent": 99, "on_the_dopant_percent": 0.2}, "gap_between_the_cell's_filled_and_empty_bands_at_the_k_points_run_eV": 1.338, "next_valleys": [{"band": "conduction", "at": "L", "from_the_edge_when_undoped_eV": 0.271, "change_eV": 0.039}], "conduction_band_at_the_level_that_one_electron_for_each_dopant_would_reach": {"slope_over_the_undoped_band's": 0.98, "at_each_pair_of_k_points": [0.97, 0.97, 0.97, 0.99], "with_only_the_seven_nearest_put_down_to_the_array": 0.97, "with_the_array's_own_slowing": 0.94, "weight_kept_percent": 97, "on_the_dopant_percent": 3.6, "mostly_in_its_shell": "s", "on_the_replaced_atom_when_undoped_percent": 0.9}, "scattering_potential_for_electrons_eV_ang3": 120.0}, "no_result": {"HSE06": "It wasn't run in this cell."}, "agreement": "The methods agree on the number of free carriers. At the undoped lattice the gap narrows in r²SCAN, TASK and LAK."}, "run_times": ["PBEsol relaxation of a doped cell in VASP, 6 runs (64 atoms): 231 to 445 s each on 8 vCPUs (AMD EPYC, Intel Xeon).", "r²SCAN relaxation of a doped cell in VASP, 3 runs (64 to 128 atoms): 790 to 6,341 s each on 32 vCPUs (AMD EPYC, Intel Xeon).", "r²SCAN bands of the doped cell in VASP (128 atoms): 4,134 s on 32 vCPUs (AMD EPYC).", "r²SCAN bands of the undoped cell in VASP (128 atoms): 3,334 s on 32 vCPUs (Intel Xeon).", "TASK bands of the doped cell in VASP (128 atoms): 3,857 s on 32 vCPUs (AMD EPYC).", "TASK bands of the undoped cell in VASP (128 atoms): 2,604 s on 32 vCPUs (AMD EPYC).", "LAK bands of the doped cell in VASP (128 atoms): 3,191 s on 32 vCPUs (AMD EPYC).", "LAK bands of the undoped cell in VASP (128 atoms): 3,151 s on 32 vCPUs (AMD EPYC).", "r²SCAN stress of the doped cell in VASP (128 atoms): 3,613 s on 32 vCPUs (AMD EPYC).", "r²SCAN stress of the undoped cell in VASP (128 atoms): 3,345 s on 32 vCPUs (AMD EPYC)."]}